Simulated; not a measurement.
{"formula": "Ba3SrCa2Mo2O12", "space_group": "P-4m2", "property": "electronic permittivity and Born charges", "method": {"name": "HSE06 perturbation theory, with the ions held, on the structure from r²SCAN", "program": "dft", "known_error": "In our tests of HSE06 on 19 crystals without moments, the electronic permittivity was typically 2% from the measured one, and at worst 35% too low."}, "notes": ["The indices and the reflectance, at normal incidence, hold well below the gap and above the vibrations, and the polarisability is by Clausius and Mossotti's relation. A single permittivity is a mean over directions, and the single index and the reflectance follow from the mean electronic permittivity. The principal indices are listed lowest first, and the birefringence is their spread.", "Tensors have x along a and y in the plane of a and b, and a Born tensor is that of the atom at its site's listed position, with a row for each direction of the field. An element's sites are numbered in the structure's order.", "The remaining notes are on the crystal's structure and ground state.", "The gap in r²SCAN is typically 20 to 30% too narrow, by our tests."], "caution": "Some of these results are doubtful; see the notes after them.", "values": {"electronic_permittivity": 4.16, "refractive_index": 2.04, "principal_refractive_indices": [2.039, 2.039, 2.04], "birefringence": 0.001, "reflectance_below_the_gap": 0.117, "electronic_polarisability_Å3_per_formula_unit": 35.7, "electronic_permittivity_tensor": [[4.16, 0, 0], [0, 4.16, 0], [0, 0, 4.16]], "born_charges_e": [{"site": "Ba1", "mean": 2.75, "tensor": [[2.76, 0, 0], [0, 2.76, 0], [0, 0, 2.72]]}, {"site": "Ba2", "mean": 2.74, "tensor": [[2.75, 0, 0], [0, 2.75, 0], [0, 0, 2.73]]}, {"site": "Ba3", "mean": 2.74, "tensor": [[2.73, 0, 0], [0, 2.73, 0], [0, 0, 2.77]]}, {"site": "Sr", "mean": 2.61, "tensor": [[2.61, 0, 0], [0, 2.61, 0], [0, 0, 2.62]]}, {"site": "Ca", "mean": 3.22, "tensor": [[3.24, 0, 0], [0, 3.19, 0], [0, 0, 3.22]]}, {"site": "Mo", "mean": 7.19, "tensor": [[7.25, 0, 0], [0, 7.14, 0], [0, 0, 7.19]]}, {"site": "O1", "mean": -2.63, "tensor": [[-1.86, 0, 0], [0, -1.67, 0], [0, 0, -4.35]]}, {"site": "O2", "mean": -2.65, "tensor": [[-1.89, 0, 0], [0, -1.85, 0], [0, 0, -4.22]]}, {"site": "O3", "mean": -2.64, "tensor": [[-3.06, 1.26, 0.03], [1.21, -3.04, 0.03], [0.02, 0.04, -1.82]]}]}, "structure": {"cell": {"a": 5.909, "c": 8.354}, "sites": [["Ba", "1a", 0, 0, 0], ["Ba", "1b", 0.5, 0.5, 0], ["Ba", "1c", 0.5, 0.5, 0.5], ["Sr", "1d", 0, 0, 0.5], ["Ca", "2g", 0, 0.5, 0.2493], ["Mo", "2g", 0, 0.5, 0.7463], ["O", "2g", 0, 0.5, 0.5184], ["O", "2g", 0, 0.5, 0.9771], ["O", "8l", 0.2281, 0.2693, 0.7462]], "relaxed_in": "r²SCAN", "starting_structure": "a calculated one from the Materials Project"}, "ground_state": {"method": "r²SCAN", "program": "dft", "energy_above_hull_meV_per_atom": 18, "magnetic_order": "none"}, "notes_on_the_results": {"notes": ["The structure's stability wasn't tested in HSE06. In r²SCAN a vibration at Γ is imaginary, at 120i cm⁻¹."]}, "run_times": {"this_property": ["HSE06 single point (20 atoms, 3×3×3 k-mesh): 23 s on 16 vCPUs (AMD EPYC).", "HSE06 DFPT permittivity and Born charges with their ground state (20 atoms, 3×3×3 k-mesh, further k-points of its own for the field's response): 47 s on 32 vCPUs (AMD EPYC).", "Together these used 31 vCPU-minutes."]}}